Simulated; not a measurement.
{"formula": "ScAg2Au8", "space_group": "C2/m", "property": "Mössbauer parameters", "of": {"nucleus": "197Au"}, "method": {"name": "r²SCAN", "program": "dft", "known_error": "Those of linear gold(I) were 11 to 38% too small, and those of square-planar gold(III) up to 1.9 mm/s off, most of all where the measured one is near zero."}, "notes": ["Spin–orbit coupling is left out, which can move the gradients at and beside Au. In our tests it moved some heavy elements' by next to nothing, and Bi's in Bi₂Se₃ by over half."], "structure": {"cell": {"a": 14.979, "b": 4.105, "c": 6.54, "beta": 105.44}, "sites": [["Sc", "2a", 0, 0, 0], ["Ag", "4i", 0.2756, 0, 0.3664], ["Au", "4i", 0.092, 0, 0.4488], ["Au", "4i", 0.1809, 0, 0.9136], ["Au", "4i", 0.3637, 0, 0.8189], ["Au", "4i", 0.4556, 0, 0.2712]], "relaxed_in": "r²SCAN", "starting_structure": "a calculated one from the Alexandria database"}, "values": {"sites": {"Au1": {"isomer_shift_mm_per_s": null, "quadrupole_splitting_mm_per_s": 0.76, "Vzz_1e21_V_per_m2": 7.09, "asymmetry": 0.18, "Vzz_axis": "along its bonds to Au and Sc"}, "Au2": {"isomer_shift_mm_per_s": null, "quadrupole_splitting_mm_per_s": 0.51, "Vzz_1e21_V_per_m2": 4.67, "asymmetry": 0.42, "Vzz_axis": "along its bonds to Au and Sc"}, "Au3": {"isomer_shift_mm_per_s": null, "quadrupole_splitting_mm_per_s": -0.98, "Vzz_1e21_V_per_m2": -8.94, "asymmetry": 0.48, "Vzz_axis": "at 46° to its shortest bond (to Au)"}, "Au4": {"isomer_shift_mm_per_s": null, "quadrupole_splitting_mm_per_s": -0.71, "Vzz_1e21_V_per_m2": -6.71, "asymmetry": 0.06, "Vzz_axis": "at 87° to its shortest bond (to Sc)"}}}, "ground_state": {"method": "r²SCAN", "program": "dft", "energy_above_hull_meV_per_atom": 14, "magnetic_order": "none"}, "notes_on_the_results": {"notes": ["The parameters are for atoms at rest. Velocities are for the γ ray of 77.3 keV. The splitting has the sign of eQVzz, for the ground level's tabulated quadrupole moment Q of +547 mb (Stone, IAEA, INDC(NDS)-0833, 2021). A site's number counts its element's sites in the structure's order.", "At Au1 the isomer shift comes out as +0.67 mm/s.", "At Au2 the isomer shift comes out as +0.76 mm/s.", "At Au3 the isomer shift comes out as +1.33 mm/s.", "At Au4 the isomer shift comes out as +1.27 mm/s.", "By Löwdin's projections in the DFT code, Au1's d orbitals hold 9.76 electrons, and dxy + dx²−y² − (dxz + dyz)/2 − dz² is +0.03, with z along the axis of Vzz; Au3's d orbitals hold 9.73 electrons, and dxy + dx²−y² − (dxz + dyz)/2 − dz² is −0.01, with z along the axis of Vzz; Au4's d orbitals hold 9.72 electrons, and dxy + dx²−y² − (dxz + dyz)/2 − dz² is −0.02, with z along the axis of Vzz. These counts move charge from anions to cations, so they compare only between sites with like neighbours, and to about 0.03 electron. A positive imbalance makes Vzz more positive, but uneven p orbitals, which aren't counted, often outweigh it.", "The isomer shift is against a source in Pt, from the density at the nucleus by a straight line that is fitted to the measured shifts of 12 sites. It misses those by nearly a fifth of their range, so the shift isn't given as a value."]}, "run_times": {"this_property": ["r²SCAN single point with electric field gradients (11 atoms, 1,080 k-points): 57 s on 16 vCPUs (Intel Xeon).", "r²SCAN single point with electric field gradients on a coarser k-mesh as a check (11 atoms, 450 k-points): 5.0 min on 4 vCPUs (Intel Xeon).", "r²SCAN single point (11 atoms, 450 k-points): 16 s on 16 vCPUs (AMD EPYC).", "Together these used 39 vCPU-minutes."]}}